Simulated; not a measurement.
{"formula": "TbTeI", "space_group": "Pmmn", "property": "effective masses", "method": {"name": "r²SCAN+rVV10 without spin–orbit coupling or phonons, as the bare bands' conductivity masses, averaged over each edge's carriers at 300 K", "program": "Our DFT code and BoltzTraP2 26.3.1", "known_error": "We have no test with 4f electrons in the core, and in our tests against HSE06 with spin–orbit coupling, r²SCAN's mean masses were 8% off for the electrons of 12 semiconductors and 13% off for the holes of nine, which were mostly too light."}, "notes": ["The layers lie in the ab plane.", "A carrier's mass is the harmonic mean over directions.", "The distance to the next band is the least at one k-point, among the states within 0.1 eV of the edge.", "Spin–orbit coupling on its heavy atoms can change the masses markedly.", "Real 4f levels, which are left out, can lie within the gap, and then take the place of a band edge.", "Coordinates of k are in the reciprocal axes of the conventional cell.", "The remaining notes are on the crystal's structure and ground state.", "Tb is calculated as trivalent, with its 4f electrons held in the core, so their moment and levels are left out. Its PAW file is pslibrary's, regenerated with an added f projector that was set by agreement with VASP.", "The gap in r²SCAN+rVV10 is typically 20 to 30% too narrow, by our tests.", "With spin–orbit coupling a gap in r²SCAN+rVV10 is usually too narrow, so it needn't be nearer the real one than the gap without.", "The ground state's values with spin–orbit coupling are our DFT code's without it, plus the changes that VASP finds in r²SCAN, since our DFT code can't add it with our PAW files that hold 4f electrons in the core."], "caution": "The crystal's structure or ground state is in some doubt; see the notes after the results.", "structure": {"origin_choice": 2, "cell": {"a": 4.333, "b": 6.106, "c": 8.653}, "sites": [["Tb", "2a", 0.25, 0.25, 0.135], ["Te", "2b", 0.25, 0.75, 0.1185], ["I", "2b", 0.25, 0.75, 0.6187]], "relaxed_in": "r²SCAN+rVV10", "starting_structure": "a calculated one, made by putting other elements into a structure from the Materials Project or the Crystallography Open Database and relaxing it with the learned potential PET-OMat"}, "values": {"electron_mass_mₑ": 0.73, "electron_masses_by_direction_mₑ": {"along a": 0.61, "along b": 0.65, "along c": 1.1}, "electron_mass_within_layers_mₑ": 0.63, "electron_density_of_states_mass_mₑ": 1.5, "effective_density_of_conduction_states_at_300_K_per_cm3": 4.6e+19, "conduction_bottom_at": "zone-boundary point k = (0.5, 0, 0)", "distance_to_the_next_conduction_band_eV": 0.0, "hole_mass_mₑ": 0.54, "hole_masses_by_direction_mₑ": {"along a": 0.27, "along b": 0.57, "along c": 38}, "hole_mass_within_layers_mₑ": 0.36, "hole_density_of_states_mass_mₑ": 1.1, "effective_density_of_valence_states_at_300_K_per_cm3": 3e+19, "valence_top_at": "Γ", "distance_to_the_next_valence_band_eV": 0.11}, "ground_state": {"method": "r²SCAN+rVV10", "program": "our DFT code", "energy_above_hull_meV_per_atom": 4, "magnetic_order_without_4f_moments": "none"}, "notes_on_the_results": {"notes": ["Two bands meet at the conduction bottom, to within 5 meV.", "The remaining notes are on the crystal's structure and ground state.", "The ground state's band edges weren't searched for again with spin–orbit coupling, so its gap with that may be too wide."]}, "run_times": {"this_property": ["Our DFT code, r²SCAN+rVV10 single point with band energies, 2 runs (6 atoms, 54 k-points): 13 s (bands at 1 k-point) and 20 s (bands at 54 k-points) on 4 vCPUs (Intel Xeon).", "Our DFT code, r²SCAN+rVV10 single point with band energies, 5 runs (6 atoms, 54 k-points): from 5 s (bands at 250 k-points) to 26 s (bands at 320 k-points) on 16 vCPUs, summing to 76 s.", "BoltzTraP2, band interpolation and Boltzmann transport (6 atoms, 5 bands, 735 irreducible k-points): 21 s on 4 vCPUs (Intel Xeon).", "Together these used 24 vCPU-minutes."]}}